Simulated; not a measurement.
{"formula": "Ag3Bi2SnSe6", "space_group": "C2/m", "property": "optical response and colour of a metal", "method": {"name": "r²SCAN", "program": "dft", "known_error": "In our tests on 21 metals, its reflectance near 633 nm missed the measured one by 4 percentage points in the median, but by 19 to 28 in copper, TiN and AuAl₂, and in an earlier test by 38 in VN."}, "notes": ["The spectrum is that of independent particles, without local fields or spin–orbit coupling. The free electrons' damping isn't calculated, but taken as 0.1 eV. The transitions between bands are smeared by 0.1 eV, and their lifetimes, which would smooth peaks and dips, are left out.", "A reflectance is a flat surface's at normal incidence, and the colour is that of its mirror reflection in daylight. They and ε are means over polarisations. The film is free-standing and has that mean ε, and the sunlight is AM1.5G. The sphere is far smaller than the wavelength, and a value for a range is a mean over photon energy.", "r²SCAN puts the filled d bands of Ag too high, so any transitions from them begin too low, in a true metal by some tenths of an eV.", "The lowest plasmon is taken as the first energy at which ε₁ rises through zero with an ε₂ under 2, or under 5 if that zero is sharp. The strongest peak of energy loss can lie far higher. Over 8 eV ε₁ often grazes zero, so the plasmon can be many eV wide, and another zero could have counted. Its energy hasn't been tested against measurement."], "structure": {"cell": {"a": 17.752, "b": 4.119, "c": 8.135, "beta": 101.87}, "sites": [["Ag", "2a", 0, 0, 0], ["Ag", "4i", 0.3319, 0, 0.6644], ["Bi", "4i", 0.3349, 0, 0.1676], ["Sn", "2c", 0, 0, 0.5], ["Se", "4i", 0.1642, 0, 0.0919], ["Se", "4i", 0.1674, 0, 0.5757], ["Se", "4i", 0.4959, 0, 0.7523]], "relaxed_in": "r²SCAN", "starting_structure": "a calculated one from the Alexandria database"}, "values": {"unscreened_plasma_energy_of_free_electrons_eV": 2.6, "least_unscreened_plasma_energy_over_polarisations_eV": 2.33, "polarisation_of_plasmon_and_onset": "in the direction in which the crystal conducts best", "lowest_plasmon_eV": 15.48, "interband_onset_eV": 0.53, "reflectance_percent": {"450 nm": 58, "550 nm": 54, "633 nm": 48, "650 nm": 47}, "permittivity_at_633_nm": {"ε1": 25, "ε2": 13}, "interband_ε2": {"0.5 eV": 0.5, "0.75 eV": 18, "1 eV": 6.5, "1.25 eV": 5.7, "1.5 eV": 6.2, "2 eV": 14, "3 eV": 27, "5 eV": 4.4}, "colour_CIELAB": {"L*": 78, "a*": -3, "b*": -5, "C*": 5}, "sunlight_absorbed_by_an_opaque_piece_percent": 53, "daylight_through_a_10_nm_film_percent": 15, "width_of_hyperbolic_range_eV": 0.0, "absorption_of_a_small_sphere_in_water_um2_per_um3": {"400 to 700 nm": 6.5, "700 to 1350 nm": 2.5}, "mean_interband_ε2_from_800_to_2500_nm": 8.0}, "ground_state": {"method": "r²SCAN", "program": "dft", "energy_above_hull_meV_per_atom": 14, "magnetic_order": "none"}, "notes_on_the_results": {"notes": ["The free electrons' plasma energy is 2.60 eV (2.9 at 37° from a, 2.6 along b and 2.3 at 25° from c). The plasmon is given for light polarised in the direction in which the crystal conducts best. That polarisation's ε₁ first rises through zero at 0.54 eV, but with an ε₂ of 6.3 that is too damped to count as a plasmon. The lowest zero that is sharp, or has little loss, is the plasmon at 15.48 eV.", "Up to 8 eV, the mean ε₂ of the transitions between bands has local peaks of 19 at 0.8 eV and 31 at 2.6 eV. For light polarised in the direction in which the crystal conducts best, the ε₂ of the transitions between bands first reaches 1 at 0.53 eV. A clear window, in which it stays under 1 just above the plasmon, is looked for only where the plasmon lies under 5 eV.", "At 633 nm, depending on the polarisation, the reflectance runs from 46 to 50%, a contrast of 4 points.", "Between 0.5 and 5 eV, a small sphere of it in water absorbs with its most prominent peak at 0.92 eV, where its cross-section for each volume is 5.1 μm² per μm³ and ε is 4.6 + 11i for the polarisation that absorbs most. By 5 eV that cross-section has risen further, to 116. The sphere's plasmon needs ε₁ near −3.5 and a small ε₂.", "From 7.11 eV to 7.47 eV, ε₁ is negative for one polarisation and positive for another, and that is the widest of several such stretches. But to count as hyperbolic it has to be larger in size than ε₂ in both, and no such range is 0.05 eV wide. Within that stretch it comes nearest at 7.26 eV, where ε is −0.52 + 2.6i along b and 0.40 + 2.1i at 34° from a."]}, "run_times": {"this_property": ["r²SCAN single point with independent-particle optics (12 atoms, 240 k-points, 120-point k-mesh for the optics, 180 bands, k·p interpolation between the k-points): 59 s on 16 vCPUs (AMD EPYC)."]}}